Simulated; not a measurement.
{"series": "dissociative adsorption, as the face changes (reaction: Si₂Cl₆(g) → SiCl₃* + SiCl₃*; crystal: Ge; cover of the other sites: H)", "what_changes": "the face", "about": "These values are gathered from the members' own records, and the series may have further members that aren't given here. A pair of members is compared in the methods that have both. The methods disagree on it if two put it in opposite orders, each by more than any stated margin, and it's otherwise too close to tell if one is within that margin. Signs are counted likewise. A percentage is null where the mean size is within the margin. Agreement between methods doesn't show that they're right.", "quantities": [{"quantity": "the adsorption energy, in eV", "methods_and_checks": [{"for": ["(001)-2×1, at the two atoms of one dimer (bare Ge and bare Ge)"], "about": "Plane-wave PAW DFT on slabs in the DFT code, with no zero-point terms. A learned potential proposed the structures, r²SCAN+rVV10 converged them, and any other method is a single point on those. This sort of step missed our check against measurements. Against 3 measured activation energies of hydrides' and HCl's sticking on Si(001) and Ge(001), with zero-point terms added and the lowest of our mechanisms for each, r²SCAN+rVV10 was off by 0.33 eV on average (98% of their mean size), and too low in each. On the same structures the error was 0.26 eV (77%) in HSE06-D3(BJ), 0.21 eV (62%) in rev-vdW-DF2, 0.19 eV (57%) in RPBE. An apparent activation energy of sticking is only a rough measure of the saddle's energy from the gas. RPBE has no dispersion term, so can put a state that dispersion binds, as it does a large adsorbed molecule, far too high. The methods' agreement is therefore also counted without it. A value “on a cluster” is a hybrid's on the slab, corrected to the named method on a cluster that is cut from it, and so isn't independent of that hybrid's."}, {"for": ["(110), at two bonded surface atoms (bare Ge and bare Ge)"], "about": "Plane-wave PAW DFT on slabs in the DFT code, with no zero-point terms. A learned potential proposed the structures, r²SCAN+rVV10 converged them, and any other method is a single point on those. This sort of step missed our check against measurements. Against 3 measured activation energies of hydrides' and HCl's sticking on Si(001) and Ge(001), with zero-point terms added and the lowest of our mechanisms for each, r²SCAN+rVV10 was off by 0.33 eV on average (98% of their mean size), and too low in each. On the same structures the error was 0.26 eV (77%) in HSE06-D3(BJ), 0.21 eV (62%) in rev-vdW-DF2, 0.19 eV (57%) in RPBE. An apparent activation energy of sticking is only a rough measure of the saddle's energy from the gas. RPBE has no dispersion term, so can put a state that dispersion binds, as it does a large adsorbed molecule, far too high. The methods' agreement is therefore also counted without it."}], "members": [{"member": "(001)-2×1, at the two atoms of one dimer (bare Ge and bare Ge)", "note": "Its own record lists a doubt. Its barrier is out of a deeper well, in which a bond has already changed.", "r²SCAN+rVV10": -0.55, "HSE06-D3(BJ)": -0.85, "rev-vdW-DF2": -0.47, "RPBE": 0.67, "ωB97M-V on a cluster": -0.76}, {"member": "(110), at two bonded surface atoms (bare Ge and bare Ge)", "r²SCAN+rVV10": -0.44, "HSE06-D3(BJ)": -0.67, "rev-vdW-DF2": -0.41, "RPBE": 0.34}], "agreement": {"margin": 0.03, "all methods but RPBE and ωB97M-V on a cluster": {"on_each_member's_sign": {"agree": 2, "disagree": 0}, "on_each_pair's_order": {"agree": 1, "disagree": 0}}, "all methods": {"on_each_member's_sign": {"agree": 0, "disagree": 2}, "on_each_pair's_order": {"agree": 0, "disagree": 1}}, "HSE06-D3(BJ) against r²SCAN+rVV10": {"on_each_member's_sign": {"agree": 2, "disagree": 0}, "on_each_pair's_order": {"agree": 1, "disagree": 0}, "mean_difference": -0.265, "mean_absolute_difference_as_percent_of_the_mean_size": 53.5, "mean_absolute_difference_in_changes_between_members_as_percent_of_their_mean_size": 63.6}, "rev-vdW-DF2 against r²SCAN+rVV10": {"on_each_member's_sign": {"agree": 2, "disagree": 0}, "on_each_pair's_order": {"agree": 1, "disagree": 0}, "mean_difference": 0.055, "mean_absolute_difference_as_percent_of_the_mean_size": 11.1, "mean_absolute_difference_in_changes_between_members_as_percent_of_their_mean_size": 45.5}, "RPBE against r²SCAN+rVV10": {"on_each_member's_sign": {"agree": 0, "disagree": 2}, "on_each_pair's_order": {"agree": 0, "disagree": 1}, "mean_difference": 1.0, "mean_absolute_difference_as_percent_of_the_mean_size": 202.0, "mean_absolute_difference_in_changes_between_members_as_percent_of_their_mean_size": 400.0}}}, {"quantity": "the reaction energy, in eV", "methods_and_checks": [{"for": ["(001)-2×1, at the two atoms of one dimer (bare Ge and bare Ge)"], "about": "Plane-wave PAW DFT on slabs in the DFT code, with no zero-point terms. A learned potential proposed the structures, r²SCAN+rVV10 converged them, and any other method is a single point on those. This sort of step missed our check against measurements. Against 3 measured activation energies of hydrides' and HCl's sticking on Si(001) and Ge(001), with zero-point terms added and the lowest of our mechanisms for each, r²SCAN+rVV10 was off by 0.33 eV on average (98% of their mean size), and too low in each. On the same structures the error was 0.26 eV (77%) in HSE06-D3(BJ), 0.21 eV (62%) in rev-vdW-DF2, 0.19 eV (57%) in RPBE. An apparent activation energy of sticking is only a rough measure of the saddle's energy from the gas. RPBE has no dispersion term, so can put a state that dispersion binds, as it does a large adsorbed molecule, far too high. The methods' agreement is therefore also counted without it. A value “on a cluster” is a hybrid's on the slab, corrected to the named method on a cluster that is cut from it, and so isn't independent of that hybrid's."}, {"for": ["(110), at two bonded surface atoms (bare Ge and bare Ge)"], "about": "Plane-wave PAW DFT on slabs in the DFT code, with no zero-point terms. A learned potential proposed the structures, r²SCAN+rVV10 converged them, and any other method is a single point on those. This sort of step missed our check against measurements. Against 3 measured activation energies of hydrides' and HCl's sticking on Si(001) and Ge(001), with zero-point terms added and the lowest of our mechanisms for each, r²SCAN+rVV10 was off by 0.33 eV on average (98% of their mean size), and too low in each. On the same structures the error was 0.26 eV (77%) in HSE06-D3(BJ), 0.21 eV (62%) in rev-vdW-DF2, 0.19 eV (57%) in RPBE. An apparent activation energy of sticking is only a rough measure of the saddle's energy from the gas. RPBE has no dispersion term, so can put a state that dispersion binds, as it does a large adsorbed molecule, far too high. The methods' agreement is therefore also counted without it."}], "members": [{"member": "(001)-2×1, at the two atoms of one dimer (bare Ge and bare Ge)", "note": "Its own record lists a doubt. Its barrier is out of a deeper well, in which a bond has already changed.", "r²SCAN+rVV10": -2.55, "HSE06-D3(BJ)": -2.9, "rev-vdW-DF2": -2.12, "RPBE": -0.77}, {"member": "(110), at two bonded surface atoms (bare Ge and bare Ge)", "r²SCAN+rVV10": -1.51, "HSE06-D3(BJ)": -1.83, "rev-vdW-DF2": -1.15, "RPBE": 0.42}], "agreement": {"margin": 0.03, "all methods but RPBE": {"on_each_member's_sign": {"agree": 2, "disagree": 0}, "on_each_pair's_order": {"agree": 1, "disagree": 0}}, "all methods": {"on_each_member's_sign": {"agree": 1, "disagree": 1}, "on_each_pair's_order": {"agree": 1, "disagree": 0}}, "HSE06-D3(BJ) against r²SCAN+rVV10": {"on_each_member's_sign": {"agree": 2, "disagree": 0}, "on_each_pair's_order": {"agree": 1, "disagree": 0}, "mean_difference": -0.335, "mean_absolute_difference_as_percent_of_the_mean_size": 16.5, "mean_absolute_difference_in_changes_between_members_as_percent_of_their_mean_size": 2.9}, "rev-vdW-DF2 against r²SCAN+rVV10": {"on_each_member's_sign": {"agree": 2, "disagree": 0}, "on_each_pair's_order": {"agree": 1, "disagree": 0}, "mean_difference": 0.395, "mean_absolute_difference_as_percent_of_the_mean_size": 19.5, "mean_absolute_difference_in_changes_between_members_as_percent_of_their_mean_size": 6.7}, "RPBE against r²SCAN+rVV10": {"on_each_member's_sign": {"agree": 1, "disagree": 1}, "on_each_pair's_order": {"agree": 1, "disagree": 0}, "mean_difference": 1.85, "mean_absolute_difference_as_percent_of_the_mean_size": 91.4, "mean_absolute_difference_in_changes_between_members_as_percent_of_their_mean_size": 14.4}}}]}